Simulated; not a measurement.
{"step": "N2* → 2 N*", "covered_by": "NH*, 8 in the cell, or 7.9 a nm²", "face": "Rh(111)", "about": "Part of a network of reactions for the thermal atomic layer deposition of Rh on itself. The slab was cut from the crystal at rev-vdW-DF2's lattice (a = 3.811 Å), and is 6.6 Å thick, with its lowest 50% of atoms held. In rev-vdW-DF2's tests of this slab with Cl, CO and an adatom, a finer k-mesh than the energies' moved an energy of adsorption by up to 0.01 eV (0.6%), a wider cell (where the site was the same) by 0.04 eV (2.1%), and more held layers by 0.06 eV (3.0%), where the percentages are of those energies' mean size. The clean slab has no moment in rev-vdW-DF2, but r²SCAN+rVV10 has a magnetic state that is 3 meV an atom lower, which isn't used.", "method": "Plane-wave PAW DFT in our DFT code. rev-vdW-DF2 made the structures and vibrations, from starts that learned potentials proposed, and r²SCAN+rVV10, optB88-vdW and RPBE are single points on those structures. optB88-vdW is close kin to rev-vdW-DF2, so their agreement shows little. RPBE has no dispersion, so it binds large fragments too weakly, to the slab and to each other. A star marks what is adsorbed. Energies are electronic, with no zero-point energy unless they say so. PET-MAD ran with D3 dispersion. The slab is Rh64, with its lowest 32 atoms held, in a cell of 1.01 nm² by 22.5 Å, with a dipole correction. Its k-mesh is 2×2 shifted for structures and 3×3 shifted for energies, which are extrapolated from a Gaussian smearing of 0.2 eV. Each energy had a search for lower electronic states. rev-vdW-DF2's also tested for a magnet, and the other methods have spin only where it found one. In a bond or a structure the slab's atoms are marked (s) and the layer's (l), and z is from the slab's highest atom under the layer alone. Atoms count as bonded within 1.22 times the sum of their covalent radii plus 0.1 Å, and hollows of different stacking aren't told apart. Wavenumbers are with the slab held still, so by the reduced mass the stretch of a bond to one of its atoms is too low, by up to about half where that atom is much the lighter. The layer is held still too, so the stretch of a heavy atom's bond to one of its light atoms can be several times too low. The layer's copies are spectators, and whatever the equation names is added to them. Every structure has that same count, which stay whole on the slab but are arranged anew, and its energy is taken against the layer alone, as its own search arranged it, which needn't be the lowest way. What is added can squeeze the spectators into the rest of a small cell, which can cost more than on a wide face at this coverage. Only a metal atom that is added, bare or in a complex, may bond to spectators, and not if one of its ligands is their like. Any other bond to one counts as another species, and so as another step. Whether such a layer would form, or last at a process's temperature, isn't tested here. Each reactant and product is at its lowest found, in a cell of its own with the whole layer.", "the_layer_alone_in_rev-vdW-DF2": {"copies_by_their_bonds": {"N to 3 Rh": 8}}, "search": "The learned potential PET-MAD began 18 scans and 40 guesses with the bonds half made, tried tops in 112 further arrangements of the spectators, and refined the lowest. DFT tried 3 of its lowest paths, and a lower one may exist. Moves between sites, of the spectators too, are taken to be faster than the step.", "known_errors": ["Against 15 barriers of small molecules on Ru, Rh, Ir and NiAl, derived from measurements (three are those of functionals that match molecular beams, one of them RPBE), the mean absolute error was 0.41 eV (46% of the mean size) in rev-vdW-DF2, 0.50 (55%) in r²SCAN+rVV10, 0.35 (39%) in optB88-vdW and 0.16 (18%) in RPBE. On average rev-vdW-DF2 put the 7 from the gas 0.56 eV (77%) too low, the 5 splittings on the surface 0.29 eV (31%) too low and the 3 recombinations 0.28 eV (22%) too high. In rev-vdW-DF2, 29 differences between them of over 0.2 eV (0.87 on average) were 58% off, and 86% had the right sign. So rev-vdW-DF2 missed our pass mark (0.2 eV and 25%, with differences under 50% off and 85% right in sign). RPBE met it. Trends between faces are barely tested. No measured case had a halogen, a precursor or a large ligand, or was on Mo or a silicide.", "That check is of clean faces. Among spectators only two values were checked, water's binding among O on Ru and CO's barrier to burning among O on Rh (with 0.44 of a layer, against the measured 0.5), and the mean absolute error was 0.18 eV (20% of the mean size) in rev-vdW-DF2, 0.33 (37%) in r²SCAN+rVV10, 0.18 (21%) in optB88-vdW and 0.27 (30%) in RPBE. These are too few for a pass.", "A lower arrangement may exist. A fragment that is no step's reactant has seldom had such a start.", "Of 161 random states and tops on covered faces, a search twice as long from another seed found one lower by over 0.1 eV for 29 (18%), by 1.12 eV at most, and only a higher one for 25. It found one for 1 of the 2 that had none.", "In 14 random cases with no spin in the narrower cells, VASP's r²SCAN+rVV10 gave the saddles' heights over their two ends within 0.008 eV of this program's on average (1.0% of their mean size), and 0.04 eV at worst."], "outcome": "The top is a saddle that was converged on DFT's forces, with a negative curvature along its mode. DFT relaxations from its two sides gave the structures before and after it. Those could stop at 0.05 eV/Å, so either may be a shelf and no true minimum.", "top_above_the_reactants_eV": {"covered": {"rev-vdW-DF2": 3.43, "r²SCAN+rVV10": 3.53, "optB88-vdW": 3.57, "RPBE": 3.84, "range": "0.41 eV, 11% of their mean size (0.14 eV without RPBE)"}, "clean": {"rev-vdW-DF2": 2.19, "r²SCAN+rVV10": 2.21, "optB88-vdW": 2.34, "RPBE": 2.58}}, "top_above_the_free_molecule_eV": {"covered": {"rev-vdW-DF2": 3.17, "r²SCAN+rVV10": 3.13, "optB88-vdW": 3.33, "RPBE": 4.26, "range": "1.13 eV, 33% of their mean size (0.20 eV without RPBE)", "signs": "agree"}, "clean": {"rev-vdW-DF2": 1.55, "r²SCAN+rVV10": 1.45, "optB88-vdW": 1.71, "RPBE": 2.37}}, "top_above_the_products_eV": {"covered": {"rev-vdW-DF2": 1.76, "r²SCAN+rVV10": 1.97, "optB88-vdW": 1.72, "RPBE": 1.66, "range": "0.31 eV, 17% of their mean size (0.25 eV without RPBE)"}, "clean": {"rev-vdW-DF2": 2.54, "r²SCAN+rVV10": 2.75, "optB88-vdW": 2.53, "RPBE": 2.45}}, "reaction_energy_eV": {"covered": {"rev-vdW-DF2": 1.67, "r²SCAN+rVV10": 1.57, "optB88-vdW": 1.85, "RPBE": 2.19, "range": "0.62 eV, 34% of their mean size (0.28 eV without RPBE)", "signs": "agree"}, "clean": {"rev-vdW-DF2": -0.35, "r²SCAN+rVV10": -0.54, "optB88-vdW": -0.19, "RPBE": 0.13}}, "rise_of_the_top_from_the_clean_face_eV": {"rev-vdW-DF2": 1.61, "r²SCAN+rVV10": 1.68, "optB88-vdW": 1.63, "RPBE": 1.88, "range": "0.27 eV, 16% of their mean size (0.07 eV without RPBE)", "signs": "agree"}, "rates": {"about": "By transition-state theory, at kT/h over the highest in free energy of the top and the two sides, with no tunnelling, diffusion or count of equivalent paths. Where two fragments meet, a constant is per site, and is to be multiplied by both coverages. The adsorbate's atoms vibrate harmonically on a rigid slab, with imaginary modes and those under 50 cm⁻¹ raised to that, which understates the entropy of what is loosely bound. They leave out the layer's own vibrations and the entropy of its arrangements.", "°C": [200, 300, 400], "forward": {"rev-vdW-DF2_zero_point_change_to_the_top_eV": -0.07, "rev-vdW-DF2_prefactor_over_the_top_at_300_°C_per_s": "6.0e+11", "log10_rate_constant_per_s": {"rev-vdW-DF2": [-24.1, -17.8, -13.4], "r²SCAN+rVV10": [-25.2, -18.7, -14.2], "optB88-vdW": [-25.6, -19.1, -14.5], "RPBE": [-28.5, -21.4, -16.5], "range": [4.4, 3.6, 3.1], "range_without_RPBE": [1.5, 1.3, 1.1]}}, "backward": {"rev-vdW-DF2_zero_point_change_to_the_top_eV": -0.05, "rev-vdW-DF2_prefactor_over_the_top_at_300_°C_per_s": "1.4e+13", "log10_rate_constant_per_s": {"rev-vdW-DF2": [-5.2, -1.9, 0.4], "r²SCAN+rVV10": [-7.3, -3.7, -1.1], "optB88-vdW": [-4.8, -1.6, 0.7], "RPBE": [-4.0, -1.0, 1.2], "range": [3.3, 2.7, 2.3], "range_without_RPBE": [2.5, 2.1, 1.8]}}, "from_the_gas": {"about": "Of an ideal gas that is trapped at every collision, and then either leaves or takes this step, on 15 sites a nm². It assumes a free way to where the path begins, which may be a ready hole in the layer, so the real chance may be orders of magnitude lower.", "collisions_per_site_and_s_at_10_Pa": [15000.0, 14000.0, 13000.0], "log10_chance_per_collision_if_the_way_in_is_free": {"rev-vdW-DF2": [-37.3, -31.4, -27.2], "r²SCAN+rVV10": [-36.9, -31.0, -26.9], "optB88-vdW": [-39.0, -32.8, -28.4], "RPBE": [-48.9, -41.0, -35.4], "range": [12.0, 10.0, 8.5], "range_without_RPBE": [2.1, 1.8, 1.5]}}}, "in_rev-vdW-DF2": {"apart": {"N2*": "N to 1 Rh", "N*": "N to 3 Rh"}, "along_the_path": {"before": {"eV_against_the_top_on_the_structures_mesh": -3.17, "parting_N1–N2_Å": 1.13, "bonded": "N to 1 Rh"}, "top": {"eV_against_the_top_on_the_structures_mesh": 0.0, "parting_N1–N2_Å": 1.85, "bonded": "N to 3 Rh; N to 2 Rh"}, "after": {"eV_against_the_top_on_the_structures_mesh": -1.41, "parting_N1–N2_Å": 2.78, "bonded": "N to 3 Rh (×2)"}}, "at_the_top": {"bonds_to_the_slab_Å": {"N1–Rh(s)": [1.92, 1.98, 2.17], "N2–Rh(s)": [1.93, 1.97]}, "bader_charge_e": -1.08, "bader_charges_e": {"N1": -0.57, "N2": -0.52}, "work_function_eV": {"the_layer_alone": 2.96, "with_it": 3.29}, "wavenumbers_cm-1": "547i 238 414 466 534 572", "to_the_nearest_spectators_Å": ["N1–N(l) 2.93", "N1–N(l) 2.94", "N2–N(l) 2.97"], "structure_Å": "N1 0.00 0.00 1.13; N2 -1.84 0.06 1.33; Rh(s) -1.12 -0.93 -0.20; Rh(s) 1.58 -0.88 -0.07; Rh(s) 0.27 1.42 -0.14; Rh(s) -2.39 1.39 0.04; N(l) 1.61 -2.44 1.13; N(l) 0.21 2.93 1.11; N(l) -3.76 2.32 1.17"}}, "notes": ["In RPBE the reactant lies above the free molecule at this structure, so barriers and rates from that state mean little there."], "run_times": ["a search for a fragment's layers with the learned potential PET-MAD (104 atoms): 1,187 s on 16 vCPUs (AMD EPYC).", "anneals by molecular dynamics, and relaxations with a learned potential, and not DFT (80 atoms): 91 s on one shared H100.", "relaxations with a learned potential, and not DFT (80 atoms): 1 s on one shared H100.", "rev-vdW-DF2 relaxation of a slab in our DFT code, 5 runs (80 atoms): 41 to 61 s each on 16 vCPUs (AMD EPYC).", "rev-vdW-DF2 single point on a slab in our DFT code, with a search for lower electronic states, 3 runs (80 to 82 atoms): 20 to 226 s each on 16 vCPUs (AMD EPYC).", "a search for a fragment's poses with the learned potential PET-MAD (66 atoms): 75 s on 16 vCPUs (AMD EPYC).", "a search for a step's saddles with the learned potential PET-MAD, 2 runs (66 to 82 atoms): 383 to 651 s each on 16 vCPUs (AMD EPYC).", "a search for a fragment's poses among spectators with the learned potential PET-MAD (82 atoms): 140 s on 16 vCPUs (AMD EPYC).", "rev-vdW-DF2 search for a saddle and its ends in our DFT code, with the learned potential PET-MAD choosing the steps (82 atoms): 781 s on 16 vCPUs (AMD EPYC).", "r²SCAN+rVV10 single point on a slab in our DFT code, with a search for lower electronic states, 2 runs (80 to 82 atoms): 98 to 118 s each on 16 vCPUs (AMD EPYC).", "optB88-vdW single point on a slab in our DFT code, with a search for lower electronic states, 2 runs (80 to 82 atoms): 41 to 51 s each on 16 vCPUs (AMD EPYC).", "RPBE single point on a slab in our DFT code, with a search for lower electronic states, 2 runs (80 to 82 atoms): 30 to 31 s each on 16 vCPUs (AMD EPYC).", "rev-vdW-DF2 force constants of an adsorbate by finite differences in our DFT code (82 atoms): 123 s on 16 vCPUs (AMD EPYC)."]}